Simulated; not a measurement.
{"formula": "LaTaGe3", "space_group": "P6_3/mmc", "property": "surface energy and work function", "of": {"face": "(1 0 -1 1)", "terminations": ["half a plane of Ge, with Ta at 0.20 Å beneath it as cut", "half a plane of Ge, with Ge at 1.21 Å beneath it as cut"]}, "method": {"name": "r²SCAN on a slab", "program": "dft", "known_error": "In our r²SCAN tests, work functions were 0.2 eV too low on average and up to 0.7 (37 faces of 16 crystals), and five elements' mean surface energies within 21% of measurement; compounds' are untested."}, "notes": ["The surface stress is rough: in our test on one face of a metal, it went from 0.8 to 1.9 N/m with the mesh and the thickness.", "The cut leaves half of one plane on each side, and a face that ends in a whole plane can have very different values.", "The cut breaks 19.5 La–Ge (3.21 to 3.28 Å), 5.8 Ge–Ge (2.55 Å), 5.8 Ta–Ge (2.65 Å) and 1.9 Ta–Ta (2.93 Å) bonds per nm², for the two new faces together.", "The slab's two sides differ, so its energy and stress are their means, and any pair of numbers is in the order of the terminations.", "The slab is bare and stoichiometric. A learned potential (PET-OMat) chose its cut and starting positions, from which r²SCAN relaxed it, with its middle held. A reconstruction may have been missed, and no other thickness was tried.", "The values leave out spin–orbit coupling."], "values": {"mean_surface_energy_J_per_m2": 1.31, "work_function_eV": [4.59, 4.28], "mean_tensile_surface_stress_averaged_over_directions_N_per_m": 1.4, "outer_atoms_move_out_from_slab_middle_A": [{"Ge": 0.01}, {"Ge": -0.08}]}, "structure": {"cell": {"a": 6.38, "c": 5.864}, "sites": [["La", "2c", "1/3", "2/3", 0.25], ["Ta", "2a", 0, 0, 0], ["Ge", "6h", 0.8001, 0.6002, 0.25]], "relaxed_in": "r²SCAN", "starting_structure": "a calculated one from the Alexandria database", "slab": {"atoms": 60, "thickness_A": 12.1, "surface_cell": {"a": 8.67, "b": 12.51, "gamma": 71.5}}}, "ground_state": {"method": "r²SCAN", "program": "dft", "energy_above_hull_meV_per_atom": 0, "magnetic_order": "none"}, "notes_on_the_results": {"notes": ["Another cut of this face gives 1.25 J/m², as the mean of its two sides."]}, "run_times": {"this_property": ["The learned potential PET-OMat, first guess at the structure, which DFT may not use (10 atoms): 11 s on 4 vCPUs (AMD EPYC).", "The learned potential PET-OMat, screening and relaxations of candidate slabs, 3 runs (at most 112 atoms): from 48 s (1 face) to 3.8 min (12 faces) on 16 vCPUs (AMD EPYC), summing to 5.6 min.", "r²SCAN relaxation in a fixed cell, 5 runs (cell with vacuum): from 32 s (30 atoms, 42 k-points, 5 steps) to 6.7 min (60 atoms, 15 k-points, 5 steps) on 16 vCPUs (Intel Xeon), summing to 13 min.", "r²SCAN single point, 8 runs: from 31 s (30 atoms, 90 k-points, cell with vacuum) to 6.0 min (60 atoms, 35 k-points, cell with vacuum) on 16 vCPUs (Intel Xeon), summing to 16 min.", "r²SCAN single point, 2 runs (10 atoms): 21 s (972 k-points) and 74 s (1,080 k-points) on 4 vCPUs (Intel Xeon).", "Together these used 9.3 vCPU-hours.", "These runs were for 5 cuts of its faces together."]}}